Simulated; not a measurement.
{"formula": "FeRhIr2", "space_group": "Pmm2", "property": "relaxed structure and formation energy", "method": {"name": "r²SCAN", "program": "dft", "known_error": "On magnetic metals in our tests, it missed measured formation enthalpies by 0.08 eV per atom and volumes by 2% on average. Its competing phases and elements may have used any of our builds. Put on one zero, their energies agreed within 0.13 meV per atom in nine of ten, but about one magnetic run in fifty ended in another state."}, "notes": ["A learned potential took the relaxation's first steps, and DFT finished it. No distortion of lower symmetry was looked for, except any that an order of spins or orbitals brings, so the crystal may be unstable against one.", "The values with spin–orbit coupling rest on a further run, with no atom moved and the spins started along c. All the others leave it out.", "The hull is built from a list of measured and predicted phases of these elements, in the same method. Most of those were relaxed by a learned potential and then loosely by DFT, which in a few left the potential's cell as it was.", "In our tests the cohesive energies of 22 transition metals missed by 0.4 eV per atom on average, and a compound carries its elements' errors in proportion.", "The states at the Fermi level are averaged over about 0.1 eV.", "A label such as Ir1 counts that element's sites, in the structure's order.", "The formation energy is relative to ferromagnetic bcc Fe, fcc Rh and fcc Ir.", "Our list of phases has no other structure of this formula, so none was compared.", "r²SCAN puts the magnetic metals Cr, Fe and Co too low in energy beside many of their compounds, so one that has been made can seem unstable, most of all where that element is among its competing phases. In our tests, the formation energies of CoSb, Co₂P, Zr₂Co, HfCo₂, FeGe, FeSi and Cr₃Si lay about 0.1 to 0.2 eV per atom above measured ones, but those of Pt's alloys with Cr or Fe (CrPt₃, FePt, FePt₃ and Fe₃Pt) lay about as far below.", "r²SCAN can give a metal moments that are too large, or that the real one lacks, and can choose the wrong order."], "values": {"formation_energy_eV_per_atom": -0.074, "energy_above_hull_meV_per_atom": 53, "cohesive_energy_eV_per_atom": 6.16, "band_gap_eV": 0.0, "states_at_fermi_level_per_eV_per_atom": 0.92, "unenhanced_sommerfeld_coefficient_mJ_per_K2_per_mol_of_atoms": 2.16, "density_g_per_cm3": 16.5, "volume_Å3_per_atom": 13.67, "magnetic_order": "antiferromagnetic", "kind_of_order_is_decided_in_this_method": true, "net_moment_μB_per_formula_unit": 0.0, "formation_energy_with_spin_orbit_eV_per_atom": -0.082, "band_gap_with_spin_orbit_eV": 0.0, "states_at_fermi_level_with_spin_orbit_per_eV_per_atom": 0.93, "dimensions_of_bonding": 3, "is_polar": true, "nearest_neighbours_Å": {"Rh–Ir": 2.64, "Fe–Rh": 2.66, "Fe–Ir": 2.67}, "neighbours": {"Fe": "4 Rh at 2.66 Å, 6 Ir (1 at 2.67 and 5 at 2.68 Å) and 2 Fe at 2.72 Å [cuboctahedron]", "Rh": "6 Ir (1 at 2.64, 4 at 2.70 and 1 at 2.71 Å), 4 Fe at 2.66 Å and 2 Rh at 2.72 Å [cuboctahedron]", "Ir1": "2 Fe at 2.67 and 2.68 Å, 6 Ir (4 at 2.68 and 2 at 2.72 Å) and 4 Rh at 2.70 Å [cuboctahedron]", "Ir2": "2 Rh at 2.64 and 2.71 Å, 4 Fe at 2.68 Å and 6 Ir (4 at 2.68 and 2 at 2.72 Å) [cuboctahedron]"}, "lowest_mixture_of_other_formulas": [{"formula": "FeIr7", "space_group": "Fm-3m", "share_of_atoms": 0.444, "formation_energy_eV_per_atom": -0.071, "structure_is_from": "Alexandria"}, {"formula": "FeRh", "space_group": "Pm-3m", "share_of_atoms": 0.389, "formation_energy_eV_per_atom": -0.235, "structure_is_from": "the Materials Project"}, {"formula": "RhIr2", "space_group": "Immm", "share_of_atoms": 0.167, "formation_energy_eV_per_atom": -0.027, "structure_is_from": "Alexandria"}], "energy_above_that_mixture_meV_per_atom": 53}, "structure": {"cell": {"a": 2.716, "b": 3.761, "c": 5.352}, "sites": [["Fe", "1a", 0, 0, 0], ["Rh", "1d", 0.5, 0.5, 0.244], ["Ir", "1a", 0, 0, 0.5007], ["Ir", "1d", 0.5, 0.5, 0.7509]], "relaxed_in": "r²SCAN", "before_relaxation": {"source": "a calculated one from the Alexandria database", "space_group": "Pmm2", "cell": {"a": 2.711, "b": 3.791, "c": 5.403}, "sites": [["Fe", "1a", 0, 0, 0], ["Rh", "1d", 0.5, 0.5, 0.2454], ["Ir", "1a", 0, 0, 0.5035], ["Ir", "1d", 0.5, 0.5, 0.7527]]}}, "run_times": {"relaxation_and_ground_state": ["The learned potential PET-OMat, first guess at the structure, which DFT may not use (4 atoms): 6 s on 4 vCPUs (AMD EPYC).", "r²SCAN single point, 17 runs: from 8 s (4 atoms, 560 k-points, light settings) to 37 s (8 atoms, 320 k-points, spin-polarised, light settings) on 4 vCPUs (Intel Xeon), summing to 6.5 min.", "r²SCAN single point, 5 runs (spin-polarised): from 19 s (16 atoms, 140 k-points, light settings) to 34 s (16 atoms, 192 k-points, light settings) on 16 vCPUs (Intel Xeon), summing to 2.0 min.", "r²SCAN relaxation, 4 runs (spin-polarised): from 11 s (8 atoms, 360 k-points, 5 steps) to 58 s (4 atoms, 3,744 k-points, 5 steps) on 16 vCPUs (Intel Xeon), summing to 1.9 min.", "r²SCAN single point with band energies (8 atoms, 792 k-points, bands at 354 k-points, spin-polarised): 36 s on 16 vCPUs (Intel Xeon).", "r²SCAN single point with density of states (8 atoms, 192 k-points, 1,536-point k-mesh for the density of states, spin-polarised): 40 s on 16 vCPUs (Intel Xeon).", "r²SCAN+SOC single point with density of states (8 atoms, 192 k-points, 1,536-point k-mesh for the density of states): 56 s on 16 vCPUs (Intel Xeon).", "Together these used 2.1 vCPU-hours."]}}